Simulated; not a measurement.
{"material": "amorphous Sb₁₁S₇₃Se₁₆", "family": "infrared chalcogenide glasses", "design": {"base": "S", "second": "Se", "second_percent": 16, "third": "Sb", "third_percent": 11, "fourth": null, "fourth_percent": 0}, "nominal_atomic_percent": {"S": 73.0, "Sb": 11.0, "Se": 16.0}, "method": "One cell of this glass. A learned potential (a NEP) made a melt of about 100 atoms at 1400 K. The DFT code then cooled it on r²SCAN+rVV10's own forces, from 1200 to 300 K at 14 K/ps under 0.3 GPa, at Γ, with large-core PAW datasets, a cutoff of 300 eV, a smearing of 0.15 eV, steps of 7 fs and a loose convergence of the electrons. It then relaxed the atoms and the volume at 0 K, with its usual datasets. One cell's values scatter about the glass's. The load was chosen to bring six trial glasses near their measured densities when a learned potential cooled them. So fast a quench leaves more disorder than a real glass has, and the composition may really crystallise or unmix. The DFT code calculated the cells in r²SCAN+rVV10 at Γ, without spin. A cell counts as relaxed if no force is over 0.15 eV/Å. A learned potential proposes how the ions follow a strain or a field, and directions in which it slides are pinned. That can leave one cell's modulus a fifth too high. The moduli are Voigt's averages, an upper bound. Neighbours are counted within 0.4 Å of the sum of their covalent radii but not across four-membered rings, and their means are over the atoms. The mean bond length averages each kind of bond's median. The formation energy is from the elements' crystals, in the same build and at the same cutoff but on their own k-meshes, with no correction. The electrons' responses are plain r²SCAN's. ε∞ and the Born charges are by perturbation theory, on a shifted 2×2×2 mesh. The spectrum is the DFT code's, of independent electrons on a 2×2×2 mesh, with the empty bands raised by HSE06's shift. Tauc's line is fitted where α is 100,000 to 400,000 per cm. The index is at 1550 nm, from that spectrum alone. The index leaves out the defects' absorption, below the Tauc gap or under 0.25 eV in r²SCAN. From that cut up to the foot of the range of Tauc's fit, or to 0.2 eV above the cut if that is higher, ε₂ is capped by a curve of Tauc's form, (1 − cut/E)², which is scaled to meet the spectrum there, so that ε₂ falls to zero with no step. That shape is a choice. The cut, and the share of ε₂ that the cap keeps, are the whole glass's. A nearly gapless cell's index can be a fifth from the others'.", "check_against_measurements": "None of these values has been checked against measurements.", "atoms_in_the_cell": {"S": 74, "Sb": 12, "Se": 16}, "density_g_per_cm3": 2.927, "youngs_modulus_gpa": null, "mean_coordination": 2.137, "mean_bond_length_angstrom": 2.253, "formation_energy_ev_per_atom": 0.004, "static_dielectric_constant": 6.864, "refractive_index": 2.299, "tauc_gap_ev": 2.062, "bulk_modulus_gpa": null, "shear_modulus_gpa": null, "electronic_dielectric_constant": 5.52, "hse06_gap_between_levels_at_gamma_ev": 1.535, "failures": [], "structure_relaxed_by_dft": {"cubic_cell_side_angstrom": 14.247, "positions_angstrom": {"S": [[10.925, 1.138, 2.914], [2.891, 13.971, 8.739], [0.123, 11.144, 3.607], [14.202, 14.02, 6.306], [4.822, 12.801, 5.912], [6.907, 9.927, 4.052], [3.469, 12.035, 0.01], [8.387, 2.637, 5.261], [2.0, 10.93, 4.417], [1.307, 2.633, 8.988], [7.234, 4.304, 4.962], [9.402, 5.506, 2.726], [0.537, 13.18, 10.985], [6.816, 1.348, 2.16], [10.112, 3.366, 6.174], [8.691, 8.122, 7.969], [12.32, 1.131, 8.692], [5.824, 3.19, 11.919], [13.819, 5.282, 13.576], [10.838, 4.481, 9.566], [2.117, 3.554, 7.354], [0.099, 12.152, 7.24], [13.265, 5.944, 5.405], [13.215, 7.489, 10.58], [8.846, 1.806, 11.024], [4.669, 10.79, 13.12], [8.664, 1.496, 9.011], [2.742, 8.099, 8.608], [6.822, 0.241, 13.071], [3.778, 0.319, 5.678], [11.188, 7.598, 10.615], [6.038, 12.419, 9.49], [8.475, 12.915, 3.153], [13.401, 0.243, 0.026], [9.039, 12.601, 11.671], [10.151, 12.439, 8.228], [4.181, 8.884, 13.727], [12.745, 11.062, 6.528], [12.025, 7.27, 2.092], [5.111, 1.877, 5.749], [0.15, 11.185, 10.738], [6.294, 7.174, 5.797], [2.342, 7.094, 5.183], [6.827, 7.206, 7.759], [7.004, 7.714, 11.299], [13.761, 7.43, 8.545], [3.359, 5.754, 4.004], [6.288, 3.496, 13.922], [2.537, 13.562, 10.74], [0.757, 8.328, 0.843], [6.909, 14.161, 3.613], [7.984, 12.721, 13.408], [9.445, 7.549, 13.965], [10.507, 1.985, 13.942], [4.255, 11.966, 1.91], [7.249, 8.847, 2.377], [12.167, 10.701, 1.074], [0.052, 4.013, 9.888], [11.01, 13.172, 11.955], [8.426, 11.926, 7.223], [0.397, 13.081, 0.817], [14.243, 2.041, 2.345], [8.264, 6.158, 10.895], [7.491, 4.916, 2.992], [12.81, 4.475, 4.118], [0.891, 8.853, 8.061], [7.226, 10.978, 8.613], [5.339, 2.551, 7.684], [5.444, 8.928, 5.145], [2.549, 4.324, 12.051], [12.347, 0.464, 6.726], [11.47, 10.85, 8.149], [4.082, 6.843, 2.393], [6.63, 5.519, 14.064]], "Sb": [[4.05, 11.886, 8.101], [9.747, 8.054, 2.687], [12.659, 8.495, 0.013], [8.882, 5.321, 13.135], [12.595, 3.529, 8.17], [11.192, 1.422, 11.649], [2.207, 8.222, 12.354], [8.855, 3.866, 8.249], [0.628, 3.146, 13.086], [0.848, 5.875, 1.373], [11.019, 14.1, 0.786], [8.392, 9.3, 12.604]], "Se": [[10.022, 10.419, 1.452], [1.796, 2.762, 1.183], [5.56, 0.339, 0.565], [3.369, 5.801, 0.54], [3.312, 10.164, 2.825], [4.095, 4.394, 7.817], [0.213, 2.925, 4.316], [3.471, 9.317, 10.301], [0.607, 10.311, 12.729], [10.299, 13.665, 4.165], [0.061, 13.283, 3.063], [0.31, 7.508, 4.416], [10.486, 9.699, 11.099], [10.389, 8.944, 5.045], [10.129, 7.208, 6.587], [3.783, 2.481, 11.706]]}}, "notes_on_the_results": {"why_null": "Values of youngs_modulus_gpa, bulk_modulus_gpa and shear_modulus_gpa that aren't known to be sound are left out."}, "run_times": ["melt and quench on a learned NEP in LAMMPS, and an anneal on PET-MAD-S 1.6, of which only 4 hot melts are used here, 6 runs (97 to 102 atoms): 1,256 to 1,524 s each on 4 vCPUs (AMD EPYC).", "r²SCAN+rVV10 dynamics in the DFT code, for one of a quench's four stages, 16 runs (97 to 102 atoms): 276 to 593 s each on one H100.", "r²SCAN+rVV10 relaxation, 4 runs (97 to 102 atoms): 68 to 1,091 s each on 8 vCPUs (AMD EPYC, Intel Xeon).", "r²SCAN optical spectrum and HSE06 levels in the DFT code, 4 runs (97 to 102 atoms): 90 to 259 s each on 16 vCPUs (AMD EPYC, Intel Xeon).", "r²SCAN+rVV10 elastic constants in the DFT code, with the ions' moves proposed by the learned potential PET-MAD-S 1.6, 4 runs (97 to 102 atoms): 145 to 302 s each on 16 vCPUs (AMD EPYC, Intel Xeon).", "r²SCAN response to a field in the DFT code, 4 runs (97 to 102 atoms): 16 to 23 s each on one H100.", "r²SCAN+rVV10 force constants in the DFT code, along moves proposed by the learned potential PET-MAD-S 1.6, 4 runs (97 to 102 atoms): 137 to 201 s each on 16 vCPUs (AMD EPYC, Intel Xeon)."]}